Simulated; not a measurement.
{"material": "LaCo₅ on 6H-SiC(000-1)", "family": "contacts to silicon carbide", "design": {"semiconductor": "6H-SiC", "face": "(000-1)", "contact": "LaCo5"}, "name": "LaCo₅ on 6H-SiC(000-1)", "semiconductor": "6H-SiC", "semiconductor_face": "(000-1)", "contact": "LaCo5", "contact_structure": "relaxed from COD 1524765", "contact_space_group": "P6/mmm", "spin": "collinear, started from parallel moments", "terminating_element": null, "segregated_element": null, "method": "Periodic cells of alternating semiconductor and contact, each with two interfaces and its own orientation of the contact, which takes the strain. The learned potential PET-MAD chose each cell's endings and arrangement. Our DFT code then relaxed all but the semiconductor's middle in r²SCAN (PAW, 480 eV). That build's own runs of the bulk crystals set its energies and levels against tables of the crystals' lattices, energies of formation and HSE06 band edges. Those tables and the comparison with measurements were made beforehand, with older builds of our DFT code. A barrier joins r²SCAN's Fermi level to the bulk's HSE06 band edges through the electrostatic potential in that middle, with spin–orbit coupling in the valence edge. It is the named face's, and the interface energy is the mean of that face's and the opposite one's. The interface energy is against the bulk semiconductor and the strained contact, whose strain energy is r²SCAN's, at the chemical potentials given, which are in the middle of any range that is left free, and against the pure element for any added atoms. What any stress in that crystal adds to their difference is taken out. The comparison with measurements doesn't test that strain energy. The interface energy with no reservoir has each cell at the potentials that favour it least, of those that the two crystals allow. A relaxation has settled once its forces are under 0.12 eV/Å and the next step promises under 0.03 eV, or once they are under 0.35 eV/Å and two steps have gained under 0.03 eV.", "check_against_measurements": {"summary": "This method failed its comparison with measurements on such contacts. Against 8 published barriers of cleanly laid or reacted contacts on bare 6H-SiC, it was 0.39 eV off (root mean square), and 0.18 eV too high on average. Seven more, on oxygen-covered 3C-SiC, were 0.71 eV too low. Over all 15, the difference between two contacts was 0.51 eV off, which is worse than the 0.41 eV of predicting none, and had the right sign in only 12 of 23 pairs that differ by 0.2 eV or more. Most compounds, and interface energies, are unchecked. The calculated gaps are 0.11 to 0.14 eV under the measured ones in Hara's thesis (Kyoto University). So these values are this method's, and aren't known to be a real contact's.", "properties": {}}, "notes": ["on this polar face the barrier is rough, as the potential's slope in the semiconductor's middle is followed in a straight line to the face", "every interface is clean and at 0 K; the search lets the outer 3 to 4 Å of each crystal mix, which for a reactive metal can take up most or all of the contact, as that may be only 11 Å thick", "the search is short and can miss the lowest arrangement, and the barriers have no image lowering or band bending", "the k-mesh is shifted to leave out the zone's centre, so states at a band's very edge aren't sampled; a negative barrier means that the Fermi level lies in the band, and its size is rough", "VASP supplied the band edges' small steps from the k-mesh to the true extrema, and the spin–orbit shift", "the search could add or remove outer atoms, so the element that meets the contact needn't be the one that usually ends this face"], "caution": "Some of these results are doubtful; see the notes after them.", "electron_barrier_eV": 1.17, "hole_barrier_eV": 1.74, "hse06_band_gap_eV": 2.91, "interface_energy_J_per_m2": 1.33, "interface_energy_with_no_reservoir_J_per_m2": 1.46, "values_are": "means over the cells", "cells_without_a_result": 0, "barrier_standard_error_eV": 0.27, "barrier_standard_error_is": "from the 0.27 eV by which such a contact's cells usually scatter", "chemical_potentials_against_the_elements_eV": {"Si": -0.36, "C": -0.36, "La": 0.03, "Co": 0.03}, "cells": [{"contact_face": "(0001)", "contact_strains_percent": [3.6, 3.6], "area_angstrom2": 24.6, "formula": "C23Co23La6Si24", "electron_barrier_eV": 1.17, "hole_barrier_eV": 1.74, "interface_energy_J_per_m2": 1.33, "rough_electron_barrier_at_the_opposite_face_eV": 0.87, "k_mesh": [6, 6, 1], "largest_force_eV_per_angstrom": 0.155, "relaxation_settled": true, "thickest_mixed_layer_angstrom": 3.3, "contact_atoms": 29, "contact_atoms_over_3.6_angstrom_from_the_semiconductors": 17, "structure_from_the_learned_potential": {"lattice_angstrom": [[4.615, 2.664, 0.0], [-4.615, 2.664, 0.0], [0.657, 3.328, 38.199]], "species": ["Co", "Co", "Co", "La", "C", "Co", "Co", "C", "La", "Co", "Si", "Si", "C", "C", "C", "Si", "Si", "Si", "Si", "C", "C", "C", "Si", "Si", "Si", "C", "C", "C", "Si", "Si", "Si", "C", "C", "C", "Si", "Si", "Si", "C", "C", "C", "Si", "Si", "Si", "C", "C", "C", "Si", "Si", "Si", "C", "C", "C", "Si", "Si", "Si", "Co", "Co", "La", "Co", "Co", "Co", "La", "Co", "Co", "Co", "Co", "Co", "La", "Co", "Co", "Co", "Co", "Co", "La", "Co", "Co"], "cartesian_positions_angstrom": [[-0.009, 0.264, -14.668], [0.034, 3.194, -14.291], [2.364, 1.757, -14.526], [-2.15, 1.967, -12.77], [2.301, 1.943, -12.736], [0.617, 1.455, -12.665], [4.023, 2.078, -12.464], [0.1, 0.47, -11.153], [1.516, 2.594, -10.298], [0.036, 0.078, -9.408], [1.523, 0.835, -7.858], [-1.483, 0.909, -7.881], [-0.006, 5.324, -7.194], [1.538, 2.669, -7.328], [-1.539, 2.664, -7.24], [-0.045, 3.594, -7.892], [-1.537, 2.665, -5.342], [-0.001, 0.0, -5.326], [1.539, 2.667, -5.378], [1.539, 0.895, -4.729], [-1.544, 0.886, -4.727], [0.004, 3.549, -4.728], [1.538, 0.888, -2.831], [-1.538, 0.888, -2.831], [-0.0, 3.553, -2.831], [-0.0, 1.776, -2.204], [1.538, 4.441, -2.204], [-1.538, 4.441, -2.204], [-0.0, 1.776, -0.317], [1.538, 4.441, -0.317], [-1.538, 4.441, -0.317], [-1.538, 2.664, 0.307], [0.0, 0.0, 0.307], [1.538, 2.664, 0.307], [-1.538, 2.664, 2.2], [0.0, 0.0, 2.2], [1.538, 2.664, 2.2], [-0.0, 1.776, 2.831], [1.538, 4.441, 2.831], [-1.538, 4.441, 2.831], [-0.002, 1.777, 4.717], [1.54, 4.436, 4.717], [-1.538, 4.439, 4.712], [1.537, 0.885, 5.337], [-1.533, 0.879, 5.357], [-0.003, 3.559, 5.356], [1.534, 0.883, 7.211], [3.09, 3.534, 7.246], [-0.006, 3.569, 7.245], [1.523, 2.66, 7.828], [-1.546, 2.649, 7.831], [0.023, 0.01, 7.928], [1.334, 2.63, 9.681], [-1.664, 2.496, 9.684], [0.386, 0.223, 9.834], [1.554, 4.221, 11.141], [-0.176, 1.904, 11.157], [-1.585, 4.406, 11.934], [0.718, 0.356, 13.039], [0.716, 3.166, 13.336], [-1.721, 1.779, 13.316], [2.94, 1.853, 15.125], [-0.009, 1.528, 14.893], [1.283, 4.796, 15.1], [0.568, 0.749, 17.002], [-1.559, 1.945, 16.75], [0.55, 3.127, 16.524], [2.937, 2.054, 18.534], [-0.049, 2.397, 18.63], [1.32, 4.376, 18.349], [0.701, 0.687, 19.968], [-1.786, 2.167, 20.249], [0.725, 3.653, 20.459], [2.972, 2.295, 21.982], [0.017, 1.982, 21.84], [1.293, 5.28, 22.059]]}, "structure_relaxed_in_r2scan": {"lattice_angstrom": [[4.615, 2.664, 0.0], [-4.615, 2.664, 0.0], [0.764, 2.677, 38.923]], "species": ["Co", "Co", "Co", "La", "C", "Co", "Co", "C", "La", "Co", "Si", "Si", "C", "C", "C", "Si", "Si", "Si", "Si", "C", "C", "C", "Si", "Si", "Si", "C", "C", "C", "Si", "Si", "Si", "C", "C", "C", "Si", "Si", "Si", "C", "C", "C", "Si", "Si", "Si", "C", "C", "C", "Si", "Si", "Si", "C", "C", "C", "Si", "Si", "Si", "Co", "Co", "La", "Co", "Co", "Co", "La", "Co", "Co", "Co", "Co", "Co", "La", "Co", "Co", "Co", "Co", "Co", "La", "Co", "Co"], "cartesian_positions_angstrom": [[-0.041, 0.397, -14.722], [0.062, 3.191, -14.492], [2.248, 1.86, -14.566], [-2.164, 2.018, -12.643], [2.239, 2.008, -12.738], [0.552, 1.479, -12.679], [4.012, 2.072, -12.618], [0.04, 0.37, -11.166], [1.508, 2.559, -10.292], [0.031, 0.084, -9.393], [1.537, 0.834, -7.857], [-1.49, 0.913, -7.888], [-0.001, 5.326, -7.198], [1.538, 2.669, -7.323], [-1.537, 2.663, -7.228], [-0.053, 3.586, -7.912], [-1.538, 2.663, -5.343], [-0.0, -0.001, -5.332], [1.537, 2.668, -5.383], [1.539, 0.895, -4.724], [-1.543, 0.885, -4.722], [0.003, 3.55, -4.722], [1.538, 0.888, -2.831], [-1.538, 0.888, -2.831], [0.0, 3.553, -2.831], [0.0, 1.776, -2.204], [1.538, 4.441, -2.204], [-1.538, 4.441, -2.204], [0.0, 1.776, -0.317], [1.538, 4.441, -0.317], [-1.538, 4.441, -0.317], [-1.538, 2.664, 0.307], [0.0, 0.0, 0.307], [1.538, 2.664, 0.307], [-1.538, 2.664, 2.2], [0.0, 0.0, 2.2], [1.538, 2.664, 2.2], [0.0, 1.776, 2.831], [1.538, 4.441, 2.831], [-1.538, 4.441, 2.831], [-0.003, 1.781, 4.722], [1.54, 4.436, 4.722], [-1.536, 4.442, 4.717], [1.537, 0.888, 5.322], [-1.533, 0.882, 5.356], [-0.003, 3.56, 5.357], [1.533, 0.89, 7.196], [3.087, 3.546, 7.258], [0.0, 3.564, 7.259], [1.532, 2.657, 7.842], [-1.553, 2.664, 7.832], [0.024, 0.014, 7.901], [1.484, 2.478, 9.708], [-1.719, 2.713, 9.692], [0.325, 0.189, 9.812], [1.597, 4.196, 11.201], [-0.218, 1.944, 11.182], [-1.511, 4.432, 12.028], [0.733, 0.442, 13.115], [0.714, 3.017, 13.371], [-1.645, 1.728, 13.212], [2.966, 1.718, 15.309], [-0.175, 1.522, 15.06], [1.498, 4.588, 15.06], [0.663, 0.383, 17.035], [-1.642, 1.727, 16.956], [0.663, 3.064, 16.896], [2.965, 1.732, 18.878], [-0.198, 1.908, 18.818], [1.518, 4.212, 18.818], [0.674, 0.407, 20.564], [-1.646, 1.747, 20.693], [0.667, 3.058, 20.744], [3.01, 1.77, 22.555], [-0.118, 1.561, 22.512], [1.461, 4.576, 22.509]]}}], "notes_on_the_results": {"notes": ["in the cell the relaxation counts as settled only because its last two steps gained under 0.03 eV, so its energy could fall further", "in its cell the two crystals have mixed, so the interface isn't abrupt: the barrier there is that of the mixed layer found, and not of the contact's own crystal and face, and the interface energy includes the heat of that reaction, as far as this thin cell and short search let it go", "the search could add or remove atoms at the chemical potentials given, as if from a reservoir, and the interface energy includes what that gained; had the two crystals been their only source, with pure elements left over, the same cells would give 1.46 J/m², or less if those elements reacted in turn", "the learned potential has this contact's own cell up to 4% from r²SCAN's, so its choice of cells is less sure", "the learned potential has no spin; in r²SCAN the moments were started parallel, and some may have turned over; no other start was tried, though another order may lie lower, and the real crystal may be antiferromagnetic or nonmagnetic"]}, "run_times": ["structure search with the learned potential PET-MAD (76 atoms): 338 s on 16 vCPUs (AMD EPYC).", "r²SCAN relaxation in our DFT code (76 atoms): 1,264 s on 16 vCPUs (Intel Xeon).", "r²SCAN relaxation of a contact's cell in our DFT code (76 atoms): 303 s on 32 vCPUs (AMD EPYC).", "r²SCAN single point of a contact's cell in our DFT code (76 atoms): 172 s on 60 vCPUs (AMD EPYC).", "r²SCAN single point of the bulk semiconductor in our DFT code (12 atoms): 5 s on 16 vCPUs (AMD EPYC).", "r²SCAN single points of the bulk references in our DFT code, 4 runs (1 to 12 atoms): 8 to 122 s each on 8 vCPUs (AMD EPYC, Intel Xeon).", "r²SCAN single points of the bulk references in our DFT code, 2 runs (2 atoms): 4 to 8 s each on 16 vCPUs (AMD EPYC, Intel Xeon).", "r²SCAN relaxation of the bulk contact, strained and unstrained, in our DFT code (6 atoms): 827 s on 4 vCPUs (AMD EPYC)."]}